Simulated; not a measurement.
{"step": "MoCp2Cl2* + O* → MoCpCl2* + cyclo[CH(O)CHCHCHCH]*", "abbreviations": {"Cp": "cyclopentadienyl, C5H5"}, "face": "Mo(110)", "about": "Part of a network of reactions for the thermal atomic layer deposition of Mo on itself. The slab was cut from the crystal at rev-vdW-DF2's lattice (a = 3.149 Å), and is 6.7 Å thick, with its lowest 50% of atoms held. In rev-vdW-DF2's tests of this slab with Cl, CO and an adatom, a finer k-mesh than the energies' moved an energy of adsorption by up to 0.03 eV (1.5%), a wider cell (where the site was the same) by 0.02 eV (0.8%), and more held layers by 0.02 eV (0.9%), where the percentages are of those energies' mean size. ", "method": "Plane-wave PAW DFT in our DFT code. rev-vdW-DF2 made the structures and vibrations, from starts that learned potentials proposed, and r²SCAN+rVV10, optB88-vdW and RPBE are single points on those structures. optB88-vdW is close kin to rev-vdW-DF2, so their agreement shows little, and RPBE has no dispersion, so it binds large fragments too weakly. A star marks what is adsorbed. Each fragment is alone in its cell on a clean face, where a film that grows is crowded and rough. Energies are electronic, with no zero-point energy unless they say so. The slab is Mo100, with its lowest 50 atoms held, in a cell of 1.75 nm² by 27.5 Å, with a dipole correction. Its k-mesh is 2×2 shifted for structures and 3×3 for energies, which are extrapolated from a Gaussian smearing of 0.2 eV. Each energy had a search for lower electronic states. rev-vdW-DF2's also tested for a magnet, and the other methods have spin only where it found one. Wavenumbers are with the slab held still, so by the reduced mass the stretch of a bond to one of its atoms is too low, by up to about half where that atom is much the lighter. Reactants and products are each at their lowest found, and apart, from runs that aren't among those timed here. For a metal complex that any cycle doses, a whole silane, H2, O2, O3 and N2O, that is only among the forms in which it lands from the gas. Atoms count as bonded within 1.22 times the sum of their covalent radii plus 0.1 Å, and hollows of different stacking aren't told apart.", "search": "The learned potential PET-MAD began 64 scans, and refined the lowest. Another learned potential climbed from 32 copies of the lowest tops. A second search began from a low pose of MoCp2Cl2* that DFT had relaxed. DFT tried 4 of the lowest paths, and a lower one may exist. Moves between sites and conformers are taken to be faster than the step. One calculator jumped between all these structures, which is the likely cause of any warning on its trajectory's energy.", "known_errors": ["Against 15 barriers of small molecules on Ru, Rh, Ir and NiAl, derived from measurements (three are those of functionals that match molecular beams, one of them RPBE), the mean absolute error was 0.41 eV (46% of the mean size) in rev-vdW-DF2, 0.50 (55%) in r²SCAN+rVV10, 0.35 (39%) in optB88-vdW and 0.16 (18%) in RPBE. On average rev-vdW-DF2 put the 7 from the gas 0.56 eV (77%) too low, the 5 splittings on the surface 0.29 eV (31%) too low and the 3 recombinations 0.28 eV (22%) too high. In rev-vdW-DF2, 29 differences between them of over 0.2 eV (0.87 on average) were 58% off, and 86% had the right sign. So rev-vdW-DF2 missed our pass mark (0.2 eV and 25%, with differences under 50% off and 85% right in sign). RPBE met it. Trends between faces are barely tested. No measured case had a halogen, a precursor or a large ligand, or was on Mo or a silicide.", "In all 26 whole reactions that were checked against tabulated enthalpies (of metal halides, carbonyls and RuO₄), all four methods put the way from the gaseous precursor to the film too far uphill, by a mean 1.6 to 1.9 eV a molecule (47% to 57% of the mean size). Their spread doesn't show this error, and how it's shared among the steps is unknown.", "A random 162 steps were searched again on PET-MAD alone, about three times as hard and from another seed. In rev-vdW-DF2 its top was over 0.1 eV lower (about 14% of a typical barrier) in 24, and that much higher in 11. Only 10 of the lower ones were converged saddles that lead to the products, and those were at most 0.5 eV lower.", "As a test of the program alone, VASP made r²SCAN+rVV10 single points on the same structures for 1099 steps of smaller fragments without spin. Its barriers differed from our DFT code's by a mean 0.004 eV (0.6% of their mean size), and by at most 0.03."], "outcome": "On the lowest proposed path DFT couldn't converge this step's saddle, so the barrier is only an estimate, which may be too high or too low. The top is no stationary point: DFT relaxed it with its reacting coordinates held where PET-MAD's path was highest, and with springs on any other bond within the adsorbate that was about to part. ", "reaction_energy_eV": {"rev-vdW-DF2": -1.27, "r²SCAN+rVV10": -1.43, "optB88-vdW": -1.26, "RPBE": -1.09, "range": "0.34 eV, 27% of their mean size (0.17 eV without RPBE)", "signs": "agree"}, "in_rev-vdW-DF2": {"apart": {"MoCp2Cl2*": "Mo to 1 Mo; C to 2 Mo (×2); C to 1 Mo (×3); H to 1 Mo; Cl to 2 Mo; Cl to 1 Mo", "O*": "O to 3 Mo", "MoCpCl2*": "Mo to 4 Mo; Cl to 3 Mo (×2)", "cyclo[CH(O)CHCHCHCH]*": "O to 2 Mo; C to 1 Mo (×2); C to 3 Mo; C to 2 Mo"}, "at_the_top": {"bonds_to_the_slab_Å": {"C12–Mo(s)": [2.47, 2.7], "C14–Mo(s)": [2.35, 2.43], "C16–Mo(s)": [2.29], "H17–Mo(s)": [1.98], "C18–Mo(s)": [2.51, 2.6], "C20–Mo(s)": [2.21], "Cl22–Mo(s)": [2.58, 2.65], "O24–Mo(s)": [2.01, 2.07, 2.11]}, "own_bonds_Å": {"Mo1–C2": 2.18, "Mo1–C4": 2.2, "C2–C4": 1.45, "Mo1–C6": 2.34, "C4–C6": 1.44, "Mo1–C8": 2.39, "C6–C8": 1.41, "Mo1–C10": 2.28, "C2–C10": 1.44, "C8–C10": 1.43, "C12–C14": 1.5, "Mo1–C16": 2.28, "C14–C16": 1.51, "C16–H17": 1.17, "C16–C18": 1.5, "C12–C20": 1.45, "C18–C20": 1.46, "Mo1–Cl22": 2.59, "Mo1–Cl23": 2.32}, "bader_charge_e": -2.35, "bader_charges_e": {"Mo1": 1.35, "C2": -0.14, "C4": -0.15, "C6": -0.13, "C8": -0.1, "C10": -0.14, "C12": -0.26, "C14": -0.35, "C16": -0.34, "C18": -0.22, "C20": -0.18, "Cl22": -0.63, "Cl23": -0.57, "O24": -1.09}, "work_function_eV": {"clean": 4.84, "with_it": 4.38}, "d_band_centre_of_the_bonded_atoms_when_clean_eV": -0.2, "moment_of_the_cell_μB": 1.03, "largest_move_of_a_slab_atom_Å": 0.16, "wavenumbers_cm-1": "36 40 49 74 81 90 96 118 132 145 162 176 207 231 252 289 309 320 322 374 380 389 433 490 542 571 575 579 655 682 709 736 764 782 784 796 814 826 852 861 875 902 934 942 975 983 986 1018 1037 1055 1058 1097 1174 1188 1231 1242 1269 1295 1319 1345 1395 1417 2198 2936 3014 3065 3083 3109 3111 3137 3146 3155", "structure_Å": "Mo1 0.00 0.00 4.02; C2 -1.17 0.07 5.86; H3 -0.66 0.13 6.82; C4 -1.55 1.19 5.03; H5 -1.42 2.25 5.25; C6 -2.24 0.66 3.88; H7 -2.62 1.23 3.04; C8 -2.27 -0.75 4.00; H9 -2.69 -1.43 3.26; C10 -1.59 -1.13 5.19; H11 -1.48 -2.15 5.56; C12 2.01 -2.65 2.09; H13 2.99 -2.81 2.56; C14 1.43 -1.27 1.97; H15 1.96 -0.43 2.45; C16 -0.06 -1.42 2.23; H17 -0.82 -0.69 1.73; C18 -0.34 -2.89 2.11; H19 -1.25 -3.32 2.53; C20 0.92 -3.57 2.33; H21 1.03 -4.52 2.85; Cl22 0.45 1.81 2.23; Cl23 2.04 0.40 5.04; O24 -2.93 -2.65 1.26; Mo(s) 2.74 -1.06 0.03; Mo(s) 0.95 -3.69 0.12; Mo(s) 0.06 -0.99 -0.02; Mo(s) -1.70 -3.65 0.02; Mo(s) 1.88 1.57 0.02; Mo(s) -0.89 1.61 0.03; Mo(s) -4.46 -3.54 0.11; Mo(s) -2.75 -1.00 0.03"}}, "notes": ["MoCp2Cl2* is taken as it lands from the gas, with no full bond from its Mo to the slab. A form with one may be much lower, and may be the one in which it lands on another face.", "Whatever has over nine atoms other than H is in a wider cell than the rest. Each energy is taken against its own cell's clean slab.", "Past the top further bonds part, to give MoCpCl* + cyclo[CH(O)CHCHCHCH]* + Cl*, so the path doesn't end at the equation's products, and any backward rate follows only from detailed balance."], "run_times": ["a search for a fragment's poses with the learned potential PET-MAD (123 atoms): 696 s on 16 vCPUs (AMD EPYC).", "a search for a step's saddles with the learned potential PET-MAD, 2 runs (124 atoms): 4,716 to 6,003 s each on 16 vCPUs (AMD EPYC).", "rev-vdW-DF2 search for a saddle and its ends in our DFT code, with the learned potential PET-MAD choosing the steps, 2 runs (124 atoms): 26,455 to 26,998 s each on 16 vCPUs (AMD EPYC, Intel Xeon).", "rev-vdW-DF2 relaxation of a slab in our DFT code (100 atoms): 112 s on 16 vCPUs (AMD EPYC).", "rev-vdW-DF2 single point on a slab in our DFT code, with a search for lower electronic states, 2 runs (100 atoms): 46 to 698 s each on 16 vCPUs (AMD EPYC).", "r²SCAN+rVV10 single point on a slab in our DFT code, with a search for lower electronic states (100 atoms): 342 s on 16 vCPUs (AMD EPYC).", "optB88-vdW single point on a slab in our DFT code, with a search for lower electronic states (100 atoms): 82 s on 16 vCPUs (AMD EPYC).", "RPBE single point on a slab in our DFT code, with a search for lower electronic states (100 atoms): 78 s on 16 vCPUs (AMD EPYC).", "searches for saddles and their ends with a learned potential, and not DFT (124 atoms): 30 s on one shared H100.", "rev-vdW-DF2 single point on a slab in our DFT code, with a search for lower electronic states (124 atoms): 383 s on 32 vCPUs (Intel Xeon).", "r²SCAN+rVV10 single point on a slab in our DFT code, with a search for lower electronic states (124 atoms): 414 s on 32 vCPUs (AMD EPYC).", "optB88-vdW single point on a slab in our DFT code, with a search for lower electronic states (124 atoms): 360 s on 32 vCPUs (Intel Xeon).", "RPBE single point on a slab in our DFT code, with a search for lower electronic states (124 atoms): 250 s on 32 vCPUs (Intel Xeon).", "rev-vdW-DF2 force constants of an adsorbate by finite differences in our DFT code, 4 runs (124 atoms): 2,396 to 5,137 s each on 16 vCPUs (AMD EPYC, Intel Xeon)."]}